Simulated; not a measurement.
{"formula": "Sr2Pd3Ge4Si", "space_group": "P-4m2", "property": "Bader charges", "method": {"name": "r²SCAN, with Bader's analysis of the density", "program": "our DFT code", "known_error": "In our tests on over 100 crystals, our DFT code's and VASP's mean charges of an element differed by 0.01 e in the median, and by about 0.3 e at most, in perchlorates, where our DFT code's match a calculation with all the electrons."}, "notes": ["Sites are numbered by element in the order of the structure's list, and are given only where an element's atoms differ by 0.05 e or more.", "A Bader charge is not an oxidation state: in a salt it's usually smaller, and in an alloy it also counts how the atoms share the space.", "Our own script averages the atoms' charges, and gives any maximum of the density on a bond between two like atoms of a non-metal or metalloid to those atoms.", "Electrons between the atoms, as in an electride, count as an atom's unless the density has a maximum there."], "values": {"mean_charges_e": {"Sr": 1.4, "Pd": -0.74, "Ge": -0.11, "Si": -0.13}, "charges_of_unlike_sites_e": {"Pd1": -0.6, "Pd2": -0.81, "Ge1": 0.03, "Ge2": 0.03, "Ge3": -0.24}, "mean_basin_volumes_Å3": {"Sr": 18.1, "Pd": 21.5, "Ge": 19.3, "Si": 19.7}}, "structure": {"cell": {"a": 4.32, "c": 10.599}, "sites": [["Sr", "2g", 0, 0.5, 0.2526], ["Pd", "1a", 0, 0, 0], ["Pd", "2g", 0, 0.5, 0.6272], ["Ge", "1c", 0.5, 0.5, 0.5], ["Ge", "1d", 0, 0, 0.5], ["Ge", "2g", 0, 0.5, 0.8641], ["Si", "1b", 0.5, 0.5, 0]], "relaxed_in": "r²SCAN", "starting_structure": "a calculated one from the Alexandria database"}, "ground_state": {"method": "r²SCAN", "program": "our DFT code", "energy_above_hull_meV_per_atom": 79, "magnetic_order": "none"}, "run_times": {"this_property": ["Our DFT code, r²SCAN single point with Bader charges (10 atoms, 432 k-points): 34 s on 4 vCPUs (AMD EPYC)."]}}